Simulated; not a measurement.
{"formula": "Ba2Si5N8", "space_group": "Pmn2_1", "property": "electric field gradients and quadrupole couplings", "method": {"name": "r²SCAN", "program": "dft", "known_error": "In our tests on 74 crystals, 83 quadrupole couplings of various elements lay typically 10% from the measured ones, and within 25% four times in five, though small ones can be far off."}, "notes": ["The gradients are for atoms at rest. Vzz is the tensor's principal value of largest size. A coupling is the size of eQVzz/h, for the isotope's tabulated quadrupole moment Q (Stone, IAEA, INDC(NDS)-0833, 2021). A site's number counts its element's sites in the structure's order.", "The remaining notes are on the crystal's structure and ground state.", "The gap in r²SCAN is typically 20 to 30% too narrow, by our tests."], "caution": "Some of these results are doubtful; see the notes after them.", "structure": {"cell": {"a": 5.783, "b": 6.968, "c": 9.387}, "sites": [["Ba", "2a", 0, 0.1201, 0], ["Ba", "2a", 0, 0.1443, 0.3676], ["Si", "2a", 0, 0.5804, 0.9073], ["Si", "2a", 0, 0.6002, 0.4713], ["Si", "2a", 0, 0.9476, 0.6903], ["Si", "4b", 0.2493, 0.6639, 0.1887], ["N", "2a", 0, 0.4236, 0.6032], ["N", "2a", 0, 0.5817, 0.0974], ["N", "2a", 0, 0.8013, 0.8385], ["N", "2a", 0, 0.8243, 0.5327], ["N", "4b", 0.2383, 0.0947, 0.6982], ["N", "4b", 0.2469, 0.5541, 0.3611]], "relaxed_in": "r²SCAN", "starting_structure": "a calculated one from the Materials Project"}, "values": {"sites": {"Ba1": {"Vzz_1e21_V_per_m2": 16.1, "asymmetry": 0.35, "isotope": "137Ba", "quadrupole_coupling_size_MHz": 92.0, "highest_NQR_line_MHz": 46.9}, "Ba2": {"Vzz_1e21_V_per_m2": 18.4, "asymmetry": 0.57, "isotope": "137Ba", "quadrupole_coupling_size_MHz": 105, "highest_NQR_line_MHz": 55.2}, "Si1": {"Vzz_1e21_V_per_m2": -3.88, "asymmetry": 0.32}, "Si2": {"Vzz_1e21_V_per_m2": -3.88, "asymmetry": 0.14}, "Si3": {"Vzz_1e21_V_per_m2": -1.25, "asymmetry": 0.13}, "Si4": {"Vzz_1e21_V_per_m2": -3.23, "asymmetry": 0.21}, "N1": {"Vzz_1e21_V_per_m2": -4.28, "asymmetry": 0.03, "Vzz_axis": "at 81° to its shortest bond (to Si)", "isotope": "14N", "quadrupole_coupling_size_MHz": 2.12, "highest_NQR_line_MHz": 1.6}, "N2": {"Vzz_1e21_V_per_m2": -3.99, "asymmetry": 0.17, "Vzz_axis": "at 79° to its shortest bond (to Si)", "isotope": "14N", "quadrupole_coupling_size_MHz": 1.97, "highest_NQR_line_MHz": 1.57}, "N3": {"Vzz_1e21_V_per_m2": 2.66, "asymmetry": 0.24, "Vzz_axis": "at 16° to its shortest bond (to Si)", "isotope": "14N", "quadrupole_coupling_size_MHz": 1.31, "highest_NQR_line_MHz": 1.06}, "N4": {"Vzz_1e21_V_per_m2": 2.15, "asymmetry": 0.42, "Vzz_axis": "at 21° to its shortest bond (to Si)", "isotope": "14N", "quadrupole_coupling_size_MHz": 1.06, "highest_NQR_line_MHz": 0.908}, "N5": {"Vzz_1e21_V_per_m2": 2.51, "asymmetry": 0.81, "Vzz_axis": "at 15° to its shortest bond (to Si)", "isotope": "14N", "quadrupole_coupling_size_MHz": 1.24, "highest_NQR_line_MHz": 1.18}, "N6": {"Vzz_1e21_V_per_m2": -4.2, "asymmetry": 0.24, "Vzz_axis": "at 85° to its shortest bond (to Si)", "isotope": "14N", "quadrupole_coupling_size_MHz": 2.08, "highest_NQR_line_MHz": 1.68}}}, "ground_state": {"method": "r²SCAN", "program": "dft", "energy_above_hull_meV_per_atom": 0, "magnetic_order": "none"}, "notes_on_the_results": {"notes": ["By Löwdin's projections, N1's p orbital along the axis of Vzz holds 1.67 electrons, and the two across it 1.46 each on average; N2's p orbital along the axis of Vzz holds 1.66 electrons, and the two across it 1.45 each on average; N6's p orbital along the axis of Vzz holds 1.65 electrons, and the two across it 1.45 each on average. These counts move charge from anions to cations, so they compare only between sites with like neighbours, and to about 0.03 electron. They can explain a change of tens of percent in a gradient, but no smaller one.", "Where the asymmetry is near 1, Vzz's sign and axis say little."]}, "run_times": {"this_property": ["r²SCAN single point with electric field gradients (30 atoms, 96 k-points): 15 s on 16 vCPUs (Intel Xeon).", "r²SCAN single point (30 atoms, 96 k-points): 9 s on 16 vCPUs (AMD EPYC).", "Together these used 6.4 vCPU-minutes."]}}